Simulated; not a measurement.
{"formula": "In2O3", "crystal": "In2O3", "space_group": "Ia-3", "property": "how much a point defect lowers the lattice thermal conductivity", "of": {"defect": "Ti on In's site", "site": "24d (0.2838, 0, 0.25)", "charge": 1, "unpaired_electrons": 0, "guest's_distance_from_that_site_in_r²SCAN_Å": 0.03, "masses_amu": {"Ti": 47.9, "In": 114.8}, "1e20_per_cm3_as_percent_of_the_atoms": 0.13}, "series": ["Defects on In's site in In2O3, at a charge of +1, as scatterers of heat", "Ti on In's site in In2O3, at each charge, as a scatterer of heat", "Ti on In's site in different crystals, at a charge of +1, as a scatterer of heat"], "method": {"programs": "VASP 6.6.1 for the forces, phono3py 4.13 for three-phonon scattering and the Boltzmann equation, FourPhonon 1.3 for four-phonon scattering, and our own scripts for the sum over the three lowest branches, isotope scattering (by Tamura's formula), relaxations, force constants and T-matrix", "steps": ["The defect's spin and starting structure were taken from a separate search of ours in VASP, among several structures.", "It was relaxed in r²SCAN in supercells of 80 and 160 sites, and from r²SCAN's structure in HSE06 and in PBEsol in 80, each at that method's own lattice constants, in a uniform background charge. Its distances and stretching constants are given for the large supercell in r²SCAN, and for the small one in the other two.", "In each of those, force constants were calculated for the guest and its first neighbours, and for any far-moved or spin-bearing atoms and their neighbours, by moves of ±0.02 Å, with symmetry used for equivalent atoms. In r²SCAN's small supercell that was done for the nearest 13 atoms, out to about the second neighbours, and every method takes the outer ones' part from there. HSE06 and PBEsol take the change from the small supercell to the large one from r²SCAN. Further out, to about 9 Å, the change in the force constants comes from the defect's strain and the pure crystal's third-order constants.", "Each phonon's rate of scattering is the T-matrix's, which holds to all orders for one defect in an endless crystal (after Mingo and others, 2010). It's averaged over the defect's orientations, multiplied by the concentration, and added to the phonon's other rates. A rate that is given for a frequency is a weighted mean over the phonons within about 12% of it, each scaled to it as the fourth power (or within about 20% and as the square, for the pure crystal's). So near a sharp resonance it can be far from the rate at that very frequency. Mass and bonds interfere, so their separate parts don't add up to the whole. A resonance here is a frequency at which one scattering channel's phase shift rises through an odd multiple of π/2, where that channel scatters as strongly as it can. It may be sharp or very broad, and is counted only if the shift goes on by at least 0.1π before it falls back. The shifts are found with the crystal's spectrum smoothed over about 0.2% of its highest frequency, so a resonance that needs a sharper feature of that spectrum, such as a flat band's edge, isn't counted. In 200 tests on coarser grids of frequencies and wavevectors, 96% gave the same result within 3%. In the others the lowest resonance moved by up to 60%, or was found on only one grid.", "The pure crystal was relaxed in each method, at 0 K and with no thermal expansion. HSE06's was relaxed in r²SCAN with the hybrid's change in the forces and stress added, as found in a supercell of 80 atoms.", "Its harmonic force constants come from moving each atom by ±0.02 Å, in r²SCAN in a supercell of 160 atoms. HSE06's and PBEsol's are those, plus the method's own difference from r²SCAN in 80 atoms. Each supercell has one k-point, away from Γ, and a cutoff of 420 eV. The dipoles' long-range part has VASP's Born charges in PBEsol, and the electronic permittivity in r²SCAN from our DFT code. It's multiplied by 1.06 in HSE06 and 0.88 in PBEsol, as fitted to their distant force constants.", "Its third- and fourth-order constants were fitted to the forces in small, randomly shaken supercells, in r²SCAN and in PBEsol. HSE06 has no fit of its own. It takes r²SCAN's, with the third order multiplied by 1.03, the ratio of the two methods' cubic forces in one shaken supercell.", "The conductivity is the lattice's alone, with three-phonon, four-phonon and natural isotope scattering, and is a mean over directions unless one is named. Relaxation times were summed over a mesh of 343 wavevectors, except in the three lowest branches, which our own script summed over 6,000 distinct ones that crowd towards Γ. There the three- and four-phonon rates are interpolated, with the three-phonon ones near Γ calculated on meshes two and four times as fine. For longer waves than were calculated, both are taken to fall as the square of the frequency. What the full solution of the Boltzmann equation adds to the relaxation times' result was taken from a mesh of 125 wavevectors, and the tunnelling between branches was added."], "known_error": "This method missed our pass mark against measurements at 300 K. For 11 impurities that give few free carriers, r²SCAN's added thermal resistivity is typically off by a factor of 1.6, either way, where the mark was 1.5. The worst three are off by 2.5 to 3, and the conductivity itself typically by 22%. Of 21 pairs of their samples that differ clearly, 15 are in the right order. A twelfth impurity gave no result. No oxide is in that check. It's much worse for dopants that give free carriers. For five in Si, 3C-SiC and GaN, the measured added resistivity is typically four times r²SCAN's, and can be far more, probably because the carriers' own scattering is left out. So these values aren't those of a crystal with that many free carriers. The change in the force constants is cut off beyond the nearest atoms, in every method alike. Against r²SCAN's own forces for a frozen sound wave, on ten dopants, that put the bonds' part of the scattering off by about 10% in the middle of the acoustic band, and by a typical factor of 1.5 (2.7 at worst) at the lowest frequencies tested, either way. Against published calculations of 12 defects, r²SCAN's added resistivity is within 40% for nine. For three shallow dopants it's about two to four times smaller than theirs, which we haven't explained."}, "results": {"r²SCAN": {"mean_conductivity_at_300_K_without_free_carriers_W_per_m_K": {"pure": 12.9, "1e17 per cm³": 12.9, "1e18 per cm³": 12.9, "1e19 per cm³": 12.8, "1e20 per cm³": 12.1, "1e21 per cm³": 9.02}, "defects_per_cm3_that_lower_it_by": {"a tenth": 1.9e+20, "half": "over 1e21"}, "with_1e20_defects_per_cm3": {"fall_at_300_K_percent": 5.9, "added_thermal_resistivity_at_300_K_m_K_per_kW": 4.9, "conductivity_at_300_K_with_part_of_the_scattering_W_per_m_K": {"the change of mass alone": 12.5, "the change of the bonds alone": 12.3}, "other_conductivities_W_per_m_K": {"at 200 K": {"pure": 22.4, "with_defects": 20.1}, "at 400 K": {"pure": 9.29, "with_defects": 8.9}, "at 600 K": {"pure": 6.12, "with_defects": 5.97}, "with boundaries that limit free paths to 20 nm, at 300 K": {"pure": 3.85, "with_defects": 3.62}, "with boundaries that limit free paths to 100 nm, at 300 K": {"pure": 6.41, "with_defects": 5.96}, "with boundaries that limit free paths to 1000 nm, at 300 K": {"pure": 10.1, "with_defects": 9.46}}, "below_which_half_of_the_heat_is_carried_by_relaxation_times_at_300_K": {"frequency_THz": {"pure": 1.6}, "free_path_nm": {"pure": 140}}, "mean_scattering_rates_of_phonons_at_300_K_per_ns": {"0.5 THz": {"by_the_defects": 0.013, "by_their_mass_alone": 0.0052, "by_their_bonds_alone": 0.0081, "in_the_pure_crystal": 4.0}, "1 THz": {"by_the_defects": 0.21, "by_their_mass_alone": 0.08, "by_their_bonds_alone": 0.15, "in_the_pure_crystal": 14}, "1.5 THz": {"by_the_defects": 1.1, "by_their_mass_alone": 0.39, "by_their_bonds_alone": 0.82, "in_the_pure_crystal": 30}, "2 THz": {"by_the_defects": 3.7, "by_their_mass_alone": 1.2, "by_their_bonds_alone": 3.1, "in_the_pure_crystal": 52}, "3 THz": {"by_the_defects": 23, "by_their_mass_alone": 6.4, "by_their_bonds_alone": 19, "in_the_pure_crystal": 110}, "4 THz": {"by_the_defects": 42, "by_their_mass_alone": 25, "by_their_bonds_alone": 29, "in_the_pure_crystal": 190}}}, "lowest_resonance": "none up to 4.8 THz, below which over 90% of the pure crystal's heat is carried", "the_guest's_neighbours": [{"to": "2 O", "distance_Å": 1.94, "stretching_constant_eV_per_Å2": 5.7}, {"to": "2 O", "distance_Å": 1.98, "stretching_constant_eV_per_Å2": 4.2}, {"to": "2 O", "distance_Å": 2.16, "stretching_constant_eV_per_Å2": 0.3}], "In's_neighbours_in_the_pure_crystal": [{"to": "2 O", "distance_Å": 2.14, "stretching_constant_eV_per_Å2": 6.1}, {"to": "2 O", "distance_Å": 2.21, "stretching_constant_eV_per_Å2": 3.6}, {"to": "2 O", "distance_Å": 2.23, "stretching_constant_eV_per_Å2": 3.3}], "principal_stiffnesses_against_moving_that_atom_alone_eV_per_Å2": {"Ti": [18.5, 19.5, 19.8], "In in the pure crystal": [12.9, 16.6, 19.3]}}, "HSE06": {"mean_conductivity_at_300_K_without_free_carriers_W_per_m_K": {"pure": 12.3, "1e17 per cm³": 12.3, "1e18 per cm³": 12.3, "1e19 per cm³": 12.2, "1e20 per cm³": 11.6, "1e21 per cm³": 8.72}, "defects_per_cm3_that_lower_it_by": {"a tenth": 2e+20, "half": "over 1e21"}, "with_1e20_defects_per_cm3": {"fall_at_300_K_percent": 5.7, "added_thermal_resistivity_at_300_K_m_K_per_kW": 4.9, "conductivity_at_300_K_with_part_of_the_scattering_W_per_m_K": {"the change of mass alone": 12.0, "the change of the bonds alone": 11.7}, "other_conductivities_W_per_m_K": {"at 200 K": {"pure": 21.1, "with_defects": 19.1}, "at 400 K": {"pure": 8.93, "with_defects": 8.57}, "at 600 K": {"pure": 5.99, "with_defects": 5.84}, "with boundaries that limit free paths to 20 nm, at 300 K": {"pure": 3.85, "with_defects": 3.62}, "with boundaries that limit free paths to 100 nm, at 300 K": {"pure": 6.29, "with_defects": 5.86}, "with boundaries that limit free paths to 1000 nm, at 300 K": {"pure": 9.77, "with_defects": 9.14}}, "below_which_half_of_the_heat_is_carried_by_relaxation_times_at_300_K": {"frequency_THz": {"pure": 1.6}, "free_path_nm": {"pure": 130}}, "mean_scattering_rates_of_phonons_at_300_K_per_ns": {"0.5 THz": {"by_the_defects": 0.013, "by_their_mass_alone": 0.0049, "by_their_bonds_alone": 0.0079, "in_the_pure_crystal": 4.2}, "1 THz": {"by_the_defects": 0.21, "by_their_mass_alone": 0.075, "by_their_bonds_alone": 0.14, "in_the_pure_crystal": 14}, "1.5 THz": {"by_the_defects": 1.1, "by_their_mass_alone": 0.37, "by_their_bonds_alone": 0.81, "in_the_pure_crystal": 32}, "2 THz": {"by_the_defects": 3.5, "by_their_mass_alone": 1.1, "by_their_bonds_alone": 3.1, "in_the_pure_crystal": 55}, "3 THz": {"by_the_defects": 26, "by_their_mass_alone": 6.3, "by_their_bonds_alone": 23, "in_the_pure_crystal": 120}, "4 THz": {"by_the_defects": 46, "by_their_mass_alone": 25, "by_their_bonds_alone": 36, "in_the_pure_crystal": 210}}}, "lowest_resonance": "none up to 4.8 THz, below which over 90% of the pure crystal's heat is carried", "the_guest's_neighbours": [{"to": "2 O", "distance_Å": 1.93, "stretching_constant_eV_per_Å2": 5.2}, {"to": "2 O", "distance_Å": 1.97, "stretching_constant_eV_per_Å2": 3.6}, {"to": "2 O", "distance_Å": 2.15, "stretching_constant_eV_per_Å2": 0.0}], "In's_neighbours_in_the_pure_crystal": [{"to": "2 O", "distance_Å": 2.13, "stretching_constant_eV_per_Å2": 5.9}, {"to": "2 O", "distance_Å": 2.21, "stretching_constant_eV_per_Å2": 3.4}, {"to": "2 O", "distance_Å": 2.22, "stretching_constant_eV_per_Å2": 3.3}], "principal_stiffnesses_against_moving_that_atom_alone_eV_per_Å2": {"Ti": [18.7, 19.6, 20.2], "In in the pure crystal": [12.9, 16.7, 19.6]}}, "PBEsol": {"mean_conductivity_at_300_K_without_free_carriers_W_per_m_K": {"pure": 12.2, "1e17 per cm³": 12.2, "1e18 per cm³": 12.2, "1e19 per cm³": 12.1, "1e20 per cm³": 11.4, "1e21 per cm³": 8.46}, "defects_per_cm3_that_lower_it_by": {"a tenth": 1.8e+20, "half": "over 1e21"}, "with_1e20_defects_per_cm3": {"fall_at_300_K_percent": 6.2, "added_thermal_resistivity_at_300_K_m_K_per_kW": 5.4, "conductivity_at_300_K_with_part_of_the_scattering_W_per_m_K": {"the change of mass alone": 11.9, "the change of the bonds alone": 11.6}, "other_conductivities_W_per_m_K": {"at 200 K": {"pure": 21.1, "with_defects": 18.9}, "at 400 K": {"pure": 8.81, "with_defects": 8.42}, "at 600 K": {"pure": 5.85, "with_defects": 5.7}, "with boundaries that limit free paths to 20 nm, at 300 K": {"pure": 3.67, "with_defects": 3.44}, "with boundaries that limit free paths to 100 nm, at 300 K": {"pure": 6.1, "with_defects": 5.65}, "with boundaries that limit free paths to 1000 nm, at 300 K": {"pure": 9.62, "with_defects": 8.95}}, "below_which_half_of_the_heat_is_carried_by_relaxation_times_at_300_K": {"frequency_THz": {"pure": 1.5}, "free_path_nm": {"pure": 130}}, "mean_scattering_rates_of_phonons_at_300_K_per_ns": {"0.5 THz": {"by_the_defects": 0.016, "by_their_mass_alone": 0.0057, "by_their_bonds_alone": 0.011, "in_the_pure_crystal": 4.2}, "1 THz": {"by_the_defects": 0.26, "by_their_mass_alone": 0.087, "by_their_bonds_alone": 0.18, "in_the_pure_crystal": 14}, "1.5 THz": {"by_the_defects": 1.3, "by_their_mass_alone": 0.43, "by_their_bonds_alone": 1.0, "in_the_pure_crystal": 31}, "2 THz": {"by_the_defects": 4.4, "by_their_mass_alone": 1.3, "by_their_bonds_alone": 4.0, "in_the_pure_crystal": 56}, "3 THz": {"by_the_defects": 26, "by_their_mass_alone": 6.8, "by_their_bonds_alone": 23, "in_the_pure_crystal": 120}, "4 THz": {"by_the_defects": 43, "by_their_mass_alone": 25, "by_their_bonds_alone": 33, "in_the_pure_crystal": 190}}}, "lowest_resonance": "none up to 4.6 THz, below which over 90% of the pure crystal's heat is carried", "the_guest's_neighbours": [{"to": "2 O", "distance_Å": 1.94, "stretching_constant_eV_per_Å2": 5.3}, {"to": "2 O", "distance_Å": 1.97, "stretching_constant_eV_per_Å2": 3.9}, {"to": "2 O", "distance_Å": 2.16, "stretching_constant_eV_per_Å2": 0.4}], "In's_neighbours_in_the_pure_crystal": [{"to": "2 O", "distance_Å": 2.14, "stretching_constant_eV_per_Å2": 5.8}, {"to": "2 O", "distance_Å": 2.21, "stretching_constant_eV_per_Å2": 3.5}, {"to": "2 O", "distance_Å": 2.23, "stretching_constant_eV_per_Å2": 3.3}], "principal_stiffnesses_against_moving_that_atom_alone_eV_per_Å2": {"Ti": [17.2, 18.3, 18.5], "In in the pure crystal": [12.3, 15.7, 18.3]}}}, "agreement": "At 300 K, 1e20 of these defects per cm³ lower the mean conductivity by 5.9% in r²SCAN, 5.7% in HSE06 and 6.2% in PBEsol. So the methods agree closely on the added resistivity, whose largest value is 1.11 times the smallest. Beside that of the In that it replaces, the guest's mean stiffness is 18% higher in r²SCAN, 19% higher in HSE06 and 16% higher in PBEsol. In every method the change of the bonds alone scatters more than that of mass. None of them has a resonance in the range that was searched.", "structure": {"host": {"cell_in_Å": {"r²SCAN": {"a": 10.176}, "HSE06": {"a": 10.151}, "PBEsol": {"a": 10.17}}, "sites_in_r²SCAN": [["In", "8a", 0.0, 0.0, 0.0], ["In", "24d", 0.2838, 0.0, 0.25], ["O", "48e", 0.0954, 0.1402, 0.6321]], "starting_structure": "a measured one from the Crystallography Open Database"}, "the_guest's_place_in_r²SCAN_as_fractions_of_the_cell": [0.281, 0.0, 0.25], "nearby_atoms_in_r²SCAN_in_Å_from_the_guest_with_x_along_a_and_y_in_the_plane_of_a_and_b": [["Ti", 0.0, 0.0, 0.0], ["O", -1.41, 0.87, 1.01], ["O", -1.41, -0.87, -1.01], ["O", 0.66, 1.22, -1.41], ["O", 0.66, -1.22, 1.41], ["O", 1.21, -1.36, -1.15], ["O", 1.21, 1.36, 1.15], ["In", 2.23, -0.01, -2.53], ["In", -0.29, 2.19, 2.54], ["In", 2.23, 0.01, 2.53], ["In", -0.29, -2.19, -2.54], ["In", 2.23, 2.54, -0.32], ["In", 2.23, -2.54, 0.32]]}, "notes": {"on all the methods": ["These values are for this defect alone, spread at random, with no clusters or precipitates. The higher concentrations may be far more than the crystal can dissolve.", "A charged defect comes with free carriers or with other defects that balance its charge, and their own scattering is left out, as is any heat that carriers conduct. For a shallow dopant, the free carriers can scatter more than the dopant does.", "The charge's pull on the ions is included only within the supercell. In 16 tests in r²SCAN, carrying it on to 11 Å by Coulomb's law typically raised the added resistivity by about 10% (from −4 to +21%), so it's probably a little low here, unless other charges screen that pull. The rates at the lowest frequencies typically rose by half, and at most nearly threefold, while some others fell. In 56 more tests it moved the lowest resonance by over 10% in about a tenth, and at most by a factor of two.", "Spin–orbit coupling is left out.", "In r²SCAN, the added resistivity at 1e20 per cm³ changes by 2.9% without the finest mesh of wavevectors, by relaxation times, and by 5.1% if the second neighbours' own force constants come from the strain alone.", "The pure crystal's own force constants and scattering rates were calculated once beforehand, in 3,267 core-hours, which the runs below leave out.", "VASP prints its BRMIX warning once in a charged cell's first, rough run, since that starts from neutral atoms' density. That one is harmless."]}, "run_times": ["r²SCAN relaxation in VASP (80 atoms): 746 s on 16 vCPUs (AMD EPYC).", "r²SCAN force constants in VASP, 3 runs (80 atoms): 1,103 to 2,753 s each on 16 vCPUs (AMD EPYC, Intel Xeon).", "the change in the force constants, and the supercell's stability, 4 runs: 2 to 3 s each on 4 vCPUs (AMD EPYC).", "r²SCAN relaxation in VASP (160 atoms): 1,580 s on 32 vCPUs (Intel Xeon).", "r²SCAN force constants in VASP, 4 runs (160 atoms): 2,469 to 5,122 s each on 32 vCPUs (AMD EPYC, Intel Xeon).", "the T-matrix, and the Boltzmann equation in phono3py, 3 runs: 248 to 285 s each on 16 vCPUs (AMD EPYC, Intel Xeon).", "the scattering's phase shifts, for any resonances, 3 runs: 77 to 106 s each on 16 vCPUs (AMD EPYC, Intel Xeon).", "HSE06 relaxation in VASP (80 atoms): 627 s on 32 vCPUs (Intel Xeon).", "HSE06 force constants in VASP, 4 runs (80 atoms): 1,567 to 2,433 s each on 32 vCPUs (AMD EPYC, Intel Xeon).", "PBEsol relaxation in VASP (80 atoms): 169 s on 16 vCPUs (Intel Xeon).", "PBEsol force constants in VASP (80 atoms): 1,271 s on 16 vCPUs (AMD EPYC)."]}